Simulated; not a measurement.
{"formula": "U3MnSb5", "space_group": "P6_3/mcm", "property": "orbital make-up of the electronic states", "method": {"name": "r²SCAN, with Löwdin's projections of the states", "program": "our DFT code", "known_error": "In our tests on 61 crystals, our DFT code and VASP agreed within 0.05 eV on a centre and 1 point on a share nine times in ten, but another choice of orbitals often changes a share by 10 to 60% of itself, and typically moves a centre by 0.1 eV, or by 0.3 for an early metal's d and 0.7 for a metal's p."}, "notes": ["Our DFT code projects the states on free atoms' orbitals, made orthogonal by Löwdin's method, and our own script averages over energy, so counts and shares are approximate.", "A shell's centre is the mean energy of the middle 80% of its filled states, over all its element's atoms, and its marks are the means around their 10% and 90% points. Its count includes its share of the bonds, so a formally empty shell has one too.", "Energies are from the Fermi level, and states are counted down to −12 eV, or −17 for U 6d, Sb 5s and Sb 5p. A shell may have gaps between its marks, so its centre is a mean and needn't be a level. Weight in a distant band can pull a mark far out, and the centre too.", "In reality the 5f states of U are much changed by spin–orbit coupling and by correlation, which are left out, so their figures are only a rough guide.", "Densities of states are of both spins, and are converged to about 5%, except beside narrow peaks and in dips. Those at the Fermi level are averaged over about 0.1 eV, so beside a steep edge they take in its tail.", "The rest of the states lies in shells that aren't named, such as most elements' outer s, or in no orbital, as between the atoms. Most metals' empty p shells aren't projected on, so their neighbours' counts and shares take in part of that weight.", "The d shell of U is wide enough to take in part of the neighbours' states, so its weight in the filled states and at the Fermi level can be too high.", "These states are calculated without spin–orbit coupling, which would split Sb 5p.", "The remaining notes are on the crystal's structure and ground state.", "A partly filled 5f shell has several states in r²SCAN, and a calculation can end in one that is up to 0.1 eV per atom above the lowest, with another gap and another ranking of the magnetic orders. In our tests, r²SCAN's volumes for metals with moments on uranium ran from 4% too small to 7% too large.", "DFT can miss strong correlation in the 5f bands of uranium, so the real states at the Fermi level may be quite different.", "r²SCAN can give a metal moments that are too large, or that the real one lacks, and can choose the wrong order."], "caution": "The crystal's structure or ground state is in some doubt; see the notes after the results.", "values": {"filled_shells": {"U 6d": {"electrons_per_atom": 2.6, "centre_eV": null, "lower_mark_eV": null, "upper_mark_eV": -0.8}, "U 5f": {"electrons_per_atom": 3.1, "centre_eV": -0.73, "lower_mark_eV": -1.9, "upper_mark_eV": -0.2}, "Mn 3d": {"electrons_per_atom": 5.5, "centre_eV": -3.54, "lower_mark_eV": -4.5, "upper_mark_eV": -1.6}, "Sb 5s": {"electrons_per_atom": 1.5, "centre_eV": -9.48, "lower_mark_eV": -10.7, "upper_mark_eV": -6.1}, "Sb 5p": {"electrons_per_atom": 3.4, "centre_eV": -2.81, "lower_mark_eV": -5.0, "upper_mark_eV": -0.9}}, "states_at_the_fermi_level_per_eV_per_atom": 0.53, "mean_states_per_eV_per_atom_in_ranges_from_the_fermi_level": {"−1.5 to 0 eV": 1.06, "−0.3 to 0 eV": 0.99, "0 to 0.3 eV": 0.46, "0 to 1.5 eV": 1.33}, "shares_at_the_fermi_level_percent": {"U 5f": 55, "Sb 5p": 26, "U 6d": 11, "Mn 3d": 3, "Sb 5s": 2, "the rest": 3}, "states_at_the_fermi_level_per_eV_per_atom_of_its_element": {"U 6d": 0.18, "U 5f": 0.88, "Mn 3d": 0.14, "Sb 5s": 0.016, "Sb 5p": 0.25}}, "structure": {"cell": {"a": 9.31, "c": 6.16}, "sites": [["U", "6g", 0.3855, 0, 0.25], ["Mn", "2b", 0, 0, 0], ["Sb", "4d", "1/3", "2/3", 0], ["Sb", "6g", 0.7396, 0, 0.25]], "relaxed_in": "r²SCAN", "starting_structure": "a calculated one from the Materials Project"}, "ground_state": {"method": "r²SCAN", "program": "our DFT code", "energy_above_hull_meV_per_atom": 0, "magnetic_order": "ferromagnetic"}, "notes_on_the_results": {"notes": ["Part of U 6d lies far down, among the s bands, which pull its lower mark down to −9.3 eV, and can pull its centre too, which comes out at −3.39 eV, so neither is given as a value.", "Within 1.5 eV of the Fermi level the density of states, per eV and atom and averaged over about 0.1 eV, is highest (3.27) at +1.30 eV. Within 1.5 eV of the Fermi level it is lowest (0.42) at +0.10 eV.", "The remaining notes are on the crystal's structure and ground state.", "The ground state's moments on uranium are the spins alone, without the orbital moments that spin–orbit coupling brings. The real moments on uranium, and their order, may be quite different, and in many such metals they vanish.", "Spin–orbit coupling takes the ground state's density of states at the Fermi level from 0.53 to 0.64 per eV per atom."]}, "run_times": {"this_property": ["Our DFT code, r²SCAN single point with density of states (18 atoms, 150 k-points, 704-point k-mesh for the density of states, spin-polarised): 2.3 min on 16 vCPUs (AMD EPYC)."]}}